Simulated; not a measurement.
{"formula": "Ag3In3SnS8", "space_group": "R-3m", "property": "refractive index and optical absorption", "method": {"name": "r²SCAN by independent particles, moved to HSE06's gap, without excitons, local fields, phonons or spin–orbit coupling", "program": "dft", "known_error": "In our tests on 54 crystals with direct gaps over 1.2 eV, it missed the refractive index measured below the gap by 3% on average, while Abbe numbers were about a quarter too high, and absorption near the edge was often only half the measured."}, "notes": ["The onsets share the error of HSE06's gap. In our tests on 80 compounds of Cu or Ag, HSE06 missed the measured gap by 0.35 eV on average, and was usually too narrow.", "The remaining notes are on the crystal's structure and ground state.", "r²SCAN puts Cu's and Ag's filled d levels too high, so such a compound's gap is typically 0.6 to 1.1 eV too narrow, and can close."], "caution": "Some of these results are doubtful; see the notes after them.", "structure": {"cell": {"a": 7.538, "c": 19.303}, "sites": [["Ag", "9d", 0.5, 0, 0.5], ["In", "9e", 0.5, 0, 0], ["Sn", "3a", 0, 0, 0], ["S", "6c", 0, 0, 0.2581], ["S", "18h", 0.1612, 0.8388, 0.077]], "relaxed_in": "r²SCAN", "starting_structure": "a calculated one from the Alexandria database"}, "values": {"refractive_index_at_long_wavelengths": 2.83, "electronic_permittivity": 8.04, "refractive_index_at_589_nm": 3.03, "refractive_index_at_589_nm_by_polarisation": {"across c": 3.04, "along c": 3.01}, "birefringence_at_long_wavelengths": 0.003, "birefringence_at_589_nm": 0.034, "abbe_number": null, "onset_of_direct_absorption_at_1_per_μm_eV": 1.14, "onset_above_band_gap_eV": 0.19, "onset_of_direct_absorption_at_10_per_μm_eV": 3.24, "direct_absorption_at_589_nm_per_μm": 2.3, "efficiency_of_an_ideal_solar_cell_0.5_μm_thick_by_direct_absorption_percent": 23.5}, "ground_state": {"method": "r²SCAN", "program": "dft", "energy_above_hull_meV_per_atom": 35, "magnetic_order": "none"}, "notes_on_the_results": {"notes": ["Every transition is moved up by 0.49 eV, which makes the least direct gap 0.95 eV, as in HSE06. That is also its band gap.", "The transition across r²SCAN's least direct gap, at Γ, is forbidden or nearly so: its Kane energy 2|p|²/m is under 0.01 eV. The first transition at that point whose mean Kane energy is 1 eV or more lies 1.81 eV higher.", "Some polarisation reaches 1 per μm at 1.06 eV, and at 1.28 eV all of them do, a spread of 0.22 eV. By axis, it is first reached at 1.28 eV across c and 1.06 eV along c.", "Up to 8 eV, the mean ε₂, smoothed by 0.1 eV, has peaks of 14 at 5.2 eV and 8.8 at 6.9 eV.", "Light of 589 nm lies above the direct gap, so the index there is the real part of a complex one, which we haven't tested and which can change fast with the wavelength. The mean index rises by 0.1865 from 656 to 486 nm, for an Abbe number of 10.9, which doesn't count, since the crystal absorbs at or near those wavelengths.", "Sunlight (AM1.5G) offers 50.9 mA/cm² above the band gap of 0.95 eV, of which a film 500 nm thick on a mirror, with no reflection at its front, absorbs 38.8. With only the radiative loss of a perfect absorber with that gap, a film's efficiency would be 23.5%. That is as uncertain as the absorption near the edge.", "The shift exceeds the gap that it corrects, so the strength of the absorption near the edge is uncertain."]}, "run_times": {"this_property": ["HSE06 single point with band energies (15 atoms, 4×4×4 k-mesh, bands at 1 k-point): 45 s on 16 vCPUs (AMD EPYC).", "HSE06 single point (15 atoms, 4×4×4 k-mesh): 55 s on 16 vCPUs (AMD EPYC).", "r²SCAN single point with independent-particle optics, 2 runs (15 atoms, 5×5×5 k-mesh): 21 s (1 k-point for the optics, 19 empty bands) and 20 min (61 empty bands, k·p interpolation between the k-points) on 4 vCPUs (AMD EPYC).", "Together these used 1.8 vCPU-hours."]}}